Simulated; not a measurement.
{"film": "amorphous In–Ga–Zn oxide (In:Ga:Zn = 1:1:4)", "defect": "one added H", "method": "Plane-wave PAW DFT in VASP 6.6.1, with the potentials In_d, Ga_d_GW, Zn, O and H, at 450 eV, in a periodic amorphous cell of about 72 metal atoms, made self-consistent at the one k-point (¼, ¼, ¼). Each run begins with a rough one in PBEsol, which in a charged cell gives a BRMIX warning, as it starts from neutral atoms. Every run is a single point at a structure that r²SCAN relaxed in our DFT code, in a cell that a learned potential had quenched. A defect's structure is a minimum from a search about one site. It needn't be the lowest there, nor its charge the stable one. The cell has one defect for about 100 O, and a uniform background cancels any charge. Its O are matched to the perfect film's by the least movement, which also names any vacant site, and a distance from the defect is from the nearest of that site and its H. r²SCAN and LAK are meta-GGAs, and HSE06 is a screened hybrid. A shift is a core electron's binding energy, as XPS sees it, less its element's mean in the perfect cell. An initial-state shift has no hole, and is that of the depth of r²SCAN's 1s level, for the metals too. A shift with the hole comes from the cost in total energy of taking an electron from one atom's O 1s, In 3d, Ga 2p or Zn 2p shell and out of the cell, while the valence electrons relax, without spin, and the atoms and the other core electrons are held. That cost less the 1s level's depth is set against its mean over eight O, or two atoms of that metal, drawn at random from the perfect cell, and the difference is added to the initial-state shift. A defect's cell is aligned with the perfect one on the levels of the half of the atoms that lie furthest from the defect. The atoms described are any hydroxyl's O, the nearest metal to any H on metal and, where electrons are trapped, the nearby metal or pair of metals whose spheres gain most s electrons in r²SCAN. Beside an H, those must also match the metals that hold the electrons in our DFT code. If that leaves no O or no metal, the most changed one is added, which is that within 4 Å whose 1s level the defect moves most, up or down. In, Ga and Zn count as bonded to O within 2.65, 2.35 and 2.5 Å, and to H within 2.45, 2.2 and 2.25, and H to O within 1.3.", "film's_making": "The film is modelled by 6 cubic, periodic and stoichiometric cells of 156 atoms, with no surface and no hydrogen of their own. A learned potential cooled each from a melt, at 10 K/ps from 1,900 to 700 K, at no pressure. 2 more of this film's cells were dropped for beginning to crystallise. r²SCAN relaxed the cells to zero pressure, though a cube keeps a shear stress of about 1 GPa, and aged them: it put a vacancy (neutral, and +2) or a proton at each O, or a hydride beside each metal atom, relaxed, undid that and relaxed again, and kept any form that was over 0.04 eV lower with no O–O or metal–metal bond. A wider search can still find lower ones. A sputtered or ALD film isn't made so, and its structure may differ.", "known_errors": "An initial-state shift can have the wrong sign beside a defect: in our first 450 or so defects, r²SCAN's hole added 0.4 to 1.0 eV at a hydroxyl, and took 0.3 to 1.0 eV from a metal with trapped electrons, 0.2 ± 0.1 from a hydride's metal and 0.1 ± 0.2 from an O beside a vacancy. Beside a charged defect that was alone, with no free carriers, the shifts would be roughly 0.2 eV higher for each positive charge and lower for each negative one, which can be 100% of them, and that isn't added. The few drawn atoms leave the zero of the shifts with a hole unsure by about 0.04 eV, or 8% of a shift of 0.5 eV. In five defects' cells, a cutoff of 600 eV or four k-points moved r²SCAN's shifts by at most 0.01 eV, or 2% of their mean size. Between gases, such shifts were within about 5% of those of PySCF with all electrons, though each metal had only two or three gases. No larger cell was tried, and no second code has repeated a film.", "lab_check": "Against hydroxyls' measured O 1s shifts in eight crystalline hydroxides and oxyhydroxides, r²SCAN's were 14% (0.16 eV) off on average, mostly too small, which passes our bar of 25%. LAK's and HSE06's were 12% off. In amorphous InGaZnO₄, ZnGa₂O₄ and ZnAl₂O₄, seven separations of O 1s from a metal's line, less the same in that metal's own oxide, were 92% (0.23 eV) off in r²SCAN, which misses that bar, though the sources themselves scatter by 0.1 to 0.3 eV. The shifts of metal–metal bonds in GaSe and InSe had the right sign and were 33% too small, but are too few for a test. No shift at a vacancy or a hydride was checked.", "series": "XPS shifts: added H atoms in amorphous In–Ga–Zn oxide (In:Ga:Zn = 1:1:4)", "cell": {"name": "cell 1, site 80", "atoms_with_no_defect": "In12 Ga12 Zn48 O84", "side_Å": 12.49, "film's_density_g/cm³": 5.7}, "charge": "−1", "hydrogen_is": "a hydroxyl", "atoms_within_4_Å_of_the_defect_or_described_below,_by_their_numbers_in_this_cell,_xyz_in_Å": "H 156: 0.00 0.00 0.00; O 134: -0.38 -0.53 -0.72; Zn 30: -1.87 0.82 -1.16; O 82: 2.49 -0.53 -0.61; In 3: 1.19 -0.25 -2.34; Ga 22: 2.42 -0.17 1.26; O 80: 2.03 1.66 0.91; In 4: -1.66 -2.23 0.24; Ga 15: -2.01 1.69 1.02; O 95: -0.96 -1.83 2.31; O 101: 1.29 0.17 2.98; O 143: 1.64 1.82 -2.15; Zn 43: 2.03 -2.57 -0.47; O 119: 0.12 -3.31 -0.09; O 140: -0.91 1.90 2.58; O 98: 2.44 -2.13 1.42; O 93: -1.36 2.39 -2.32; In 9: -0.85 -0.05 3.51; O 77: 1.31 -2.46 -2.42; Zn 69: 0.91 -2.56 2.49; Zn 48: 2.98 2.07 -0.74; In 7: 1.16 2.43 2.62; Ga 16: 0.36 3.09 -2.13; O 92: -1.82 -2.56 -2.10; O 114: -0.20 -0.29 -3.89; O 121: -3.06 0.12 -2.45; O 124: -3.32 0.80 1.97", "about_this_form": ["In r²SCAN this form's highest filled level lies over the conduction edge or within 0.3 eV of it, so in a larger cell the band may take its electrons.", "Its H is bonded as at charge +1, and metals nearby trap the two further electrons. Except in Ga-rich films with no In, such forms nearly always lie over their site's form at +1 in HSE06, even with the Fermi level at the conduction edge."], "atoms": [{"line": "O 1s of atom 134", "is": "a hydroxyl's O", "neighbours_(and_how_many_O_each_metal_has)": "Zn at 2.06 Å (3 O), In at 2.27 Å (6 O), In at 2.34 Å (6 O); H at 0.968 Å", "from_the_defect_Å": 0.97, "in_the_perfect_film": "Ga at 1.87 Å (4 O), Zn at 1.96 Å (4 O), In at 2.15 Å (5 O)", "moved_from_there_Å": 1.22, "initial-state_shift_in_r²SCAN_eV": 0.99, "of_which_the_change_from_the_perfect_film_eV": 0.74, "shift_with_the_hole_eV": {"r²SCAN": 1.45, "LAK": 1.58, "HSE06": 1.46}}, {"line": "Ga 2p of atom 15", "is": "a metal with a share of the trapped electrons", "neighbours": "O at 1.84, 1.92 and 1.95 Å; nearest metal Zn at 2.35 Å", "from_the_defect_Å": 2.82, "in_the_perfect_film": "O at 1.82, 1.87, 1.87 and 1.90 Å; nearest metal Zn at 3.13 Å", "moved_from_there_Å": 0.27, "s_electrons_gained_in_r²SCAN": 0.15, "initial-state_shift_in_r²SCAN_eV": -0.06, "of_which_the_change_from_the_perfect_film_eV": -0.24, "shift_with_the_hole_eV": {"r²SCAN": -0.56, "LAK": -0.61, "HSE06": -0.61}}, {"line": "Zn 2p of atom 30", "is": "a metal with a share of the trapped electrons", "neighbours": "O at 1.89, 2.02 and 2.06 Å; nearest metal Ga at 2.35 Å", "from_the_defect_Å": 2.35, "in_the_perfect_film": "O at 1.89, 1.96, 1.97 and 2.01 Å; nearest metal Zn at 2.85 Å", "moved_from_there_Å": 1.1, "s_electrons_gained_in_r²SCAN": 0.1, "initial-state_shift_in_r²SCAN_eV": 0.62, "of_which_the_change_from_the_perfect_film_eV": 0.78, "shift_with_the_hole_eV": {"r²SCAN": -0.08, "LAK": -0.17, "HSE06": -0.18}}], "other_atoms_within_4_Å": {"columns": "the atom (and its neighbours), its distance from the defect in Å, its initial-state shift in r²SCAN, and the change in that from the perfect film, in eV", "rows": ["O 82 (InGaZn2) 2.62 -0.25 -0.29", "In 3 (6 O, was 5 O) 2.64 -0.17 -0.34", "Ga 22 (5 O) 2.74 -0.08 -0.05", "O 80 (InGaZn) 2.77 -0.32 0.00", "In 4 (6 O, was 5 O) 2.79 0.56 0.15", "O 95 (In2Zn2) 3.09 0.56 0.11", "O 101 (In3Ga) 3.26 0.06 -0.05", "O 143 (InGaZn) 3.26 -0.08 -0.14", "Zn 43 (5 O) 3.31 -0.23 -0.10", "O 119 (InZn3) 3.32 -0.21 -0.12", "O 140 (In2Ga) 3.33 0.09 0.09", "O 98 (GaZn3) 3.53 -0.36 -0.13", "O 93 (GaZn3) 3.60 0.23 0.05", "In 9 (5 O) 3.62 0.37 0.07", "O 77 (InGaZn2) 3.69 -0.07 -0.17", "Zn 69 (4 O) 3.69 0.10 0.07", "Zn 48 (4 O) 3.70 -0.19 0.03", "In 7 (5 O) 3.75 0.06 0.04", "Ga 16 (4 O) 3.77 -0.12 -0.03", "O 92 (InZn3) 3.78 -0.13 0.00", "O 114 (InZn2) 3.91 -0.42 -0.27", "O 121 (GaZn3) 3.92 -0.43 0.26", "O 124 (In2Ga) 3.95 -0.34 -0.01"]}, "initial-state_shifts_in_r²SCAN_of_the_cell's_83_O_other_than_a_hydroxyl's": {"mean_change_from_the_perfect_film_of_the_14_within_4_Å_eV": -0.05, "greatest_eV": {"here": 0.74, "at_the_same_sites_in_the_perfect_film": 0.8}, "number_over_+0.8_eV": {"here": 0, "at_the_same_sites_in_the_perfect_film": 1}}, "rough_addition_to_the_shifts_beside_the_defect_if_it_were_alone,_with_no_background_or_free_carriers,_as_a_point_charge_in_the_film's_calculated_static_permittivity_eV": -0.22, "mean_seconds_for_one_hole_on_16_vCPUs,_with_the_last_two_starting_from_r²SCAN's_orbitals": {"the start in PBEsol": 218, "r²SCAN": 319, "LAK": 379, "HSE06": 2310}, "run_times": ["r²SCAN ground state, with core levels and field gradients, in VASP, 2 runs (156 to 157 atoms): 537 to 739 s each on 16 vCPUs (AMD EPYC, Intel Xeon).", "single points with a core hole in r²SCAN, then LAK, then HSE06, in VASP, 3 runs (157 atoms): 3,014 to 3,572 s each on 16 vCPUs (AMD EPYC, Intel Xeon).", "LAK ground state, with core levels and field gradients, in VASP (157 atoms): 599 s on 16 vCPUs (Intel Xeon).", "HSE06 ground state, with core levels and field gradients, in VASP (157 atoms): 3,858 s on 16 vCPUs (AMD EPYC)."]}